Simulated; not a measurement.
{"material": "amorphous Sc₀.₅Si₀.₅O₁.₅N₀.₁₇ on GaN", "family": "amorphous insulators on GaN and silicon carbide", "design": {"channel": "GaN", "host": "Sc", "guest": "Si", "share": 0.5, "nitrogen": 0.1}, "what": "one periodic stack of amorphous Sc₀.₅Si₀.₅O₁.₅N₀.₁₇ and GaN(0001), with two interfaces", "formula": "Ga120Sc22H18N128O74Si22", "method": "Quenched from the melt with the learned potential PET-MAD, and partly relaxed in r²SCAN with the channel's inner planes held. The barriers use this stack's line-up, HSE06 edges for the channel, and dielectric-dependent PBE0 edges for the vibrating glass. The channel is two mirrored halves, whose backs are capped with hydrogen and face each other across a gap.", "check_against_measurements": {"summary": "Barriers for holes were compared with 18 photoemission values from three groups, mostly of simple oxides on GaN. A change of insulator within one group's values was 0.63 eV off, against 1.03 eV for predicting no change, but among the metal oxides alone it was hardly better than predicting no change. Barriers for electrons failed the same check (1.6 eV off, no better than no change), and oxynitrides, the interface's own dipole and the other properties are unchecked.", "properties": {"barrier for holes": {"bar": "missed, with an error in a change of 0.63 eV, where 0.5 was allowed and predicting no change gives 1.03", "least_change_taken_as_resolved": "0.65 eV"}}, "failed": {"barrier for electrons": "an error in a change of 1.63 eV, against a bar of 0.50 and 1.60 for predicting no change"}}, "known_limit": "Against 12 measured cases on GaN and SiC, ten of this method's conduction edges were within about 0.8 eV, as often high as low. MgO's was about 3 eV too low, and that of an oxide of Al and Ti 1.5 eV too high. So a change in the barrier for electrons between insulators was no better than predicting none.", "caveats": ["By our own rule, a cell is partly crystallised if its cations' strongest Bragg peak is over half a perfect crystal's. Glassy ones have 0.15 to 0.4 of it, and some lie between.", "The hybrid's gaps of these glasses can miss those of real films by about 2 eV either way. Silica's is 9.9 eV against a measured 8.9 (Afanas'ev and Stesmans, 2000), and MgO's barriers on GaN are 2.3 eV for holes and 0.1 for electrons, against a measured 1.2 and 2.8 (Supardan and colleagues, 2019)."], "against_photoemission": "This very pair wasn't compared. In the check's SiO₂ on GaN, the barrier for holes is within 0.1 eV of the median of 2 series of measurements (whose values span 1.2 eV). Nitrogen moves the valence edge, and this design may miss by another amount.", "quench_ps": 13.8, "partly_crystallised": false, "strongest_bragg_peak_of_the_cations": 0.241, "barriers_ev": {"electrons": 2.207, "holes": 1.218}, "r2scan_gap_at_one_k_point_ev": 0.887, "largest_force_left_ev_angstrom": 0.064, "structure_from_learned_potential": {"lattice_angstrom": [[9.567, 5.524, 0.0], [-9.567, 5.524, 0.0], [0.0, 0.0, 46.697]], "sites_fractional": [["Ga", 0.0031, 0.5012, 0.5983], ["Ga", 0.166, 0.8285, 0.5992], ["Ga", 0.9952, 0.9903, 0.6017], ["Ga", 0.1715, 0.3342, 0.6012], ["Ga", 0.3339, 0.6633, 0.595], ["Ga", 0.3225, 0.1602, 0.6037], ["Ga", 0.5056, 0.4951, 0.6039], ["Ga", 0.6618, 0.8275, 0.5974], ["Ga", 0.5011, 0.9963, 0.6002], ["Ga", 0.6679, 0.3298, 0.5984], ["Ga", 0.8354, 0.6663, 0.5986], ["Ga", 0.8376, 0.1646, 0.6037], ["N", 0.1672, 0.6651, 0.5846], ["N", 0.3342, 0.0009, 0.5885], ["N", 0.1601, 0.1607, 0.5878], ["N", 0.3409, 0.497, 0.587], ["N", 0.5003, 0.8329, 0.5842], ["N", 0.4942, 0.3237, 0.5886], ["N", 0.6649, 0.6613, 0.5864], ["N", 0.8317, 0.9981, 0.5883], ["N", 0.6713, 0.1637, 0.5881], ["N", 0.8344, 0.4986, 0.5856], ["N", 0.0009, 0.8303, 0.5858], ["N", 0.0015, 0.3302, 0.588], ["Ga", 0.1662, 0.6668, 0.5437], ["Ga", 0.3337, 0.001, 0.5458], ["Ga", 0.166, 0.1656, 0.5458], ["Ga", 0.3349, 0.4985, 0.5451], ["Ga", 0.5005, 0.8342, 0.5435], ["Ga", 0.498, 0.3318, 0.546], ["Ga", 0.6654, 0.6648, 0.5449], ["Ga", 0.8341, 0.0008, 0.5456], ["Ga", 0.668, 0.1659, 0.5455], ["Ga", 0.8337, 0.5003, 0.5443], ["Ga", 1.0, 0.8332, 0.5446], ["Ga", 0.0001, 0.3321, 0.5456], ["N", 0.0, 0.5, 0.5315], ["N", 0.1667, 0.8333, 0.5315], ["N", 0.0, 0.0, 0.5315], ["N", 0.1667, 0.3333, 0.5315], ["N", 0.3333, 0.6667, 0.5315], ["N", 0.3333, 0.1667, 0.5315], ["N", 0.5, 0.5, 0.5315], ["N", 0.6667, 0.8333, 0.5315], ["N", 0.5, 0.0, 0.5315], ["N", 0.6667, 0.3333, 0.5315], ["N", 0.8333, 0.6667, 0.5315], ["N", 0.8333, 0.1667, 0.5315], ["Ga", 0.0, 0.5, 0.4896], ["Ga", 0.1667, 0.8333, 0.4896], ["Ga", 0.0, 0.0, 0.4896], ["Ga", 0.1667, 0.3333, 0.4896], ["Ga", 0.3333, 0.6667, 0.4896], ["Ga", 0.3333, 0.1667, 0.4896], ["Ga", 0.5, 0.5, 0.4896], ["Ga", 0.6667, 0.8333, 0.4896], ["Ga", 0.5, 0.0, 0.4896], ["Ga", 0.6667, 0.3333, 0.4896], ["Ga", 0.8333, 0.6667, 0.4896], ["Ga", 0.8333, 0.1667, 0.4896], ["N", 0.1667, 0.6667, 0.4759], ["N", 0.3333, 1.0, 0.4759], ["N", 0.1667, 0.1667, 0.4759], ["N", 0.3333, 0.5, 0.4759], ["N", 0.5, 0.8333, 0.4759], ["N", 0.5, 0.3333, 0.4759], ["N", 0.6667, 0.6667, 0.4759], ["N", 0.8333, 1.0, 0.4759], ["N", 0.6667, 0.1667, 0.4759], ["N", 0.8333, 0.5, 0.4759], ["N", 0.0, 0.8333, 0.4759], ["N", 1.0, 0.3333, 0.4759], ["Ga", 0.1667, 0.6667, 0.434], ["Ga", 0.3333, 1.0, 0.434], ["Ga", 0.1667, 0.1667, 0.434], ["Ga", 0.3333, 0.5, 0.434], ["Ga", 0.5, 0.8333, 0.434], ["Ga", 0.5, 0.3333, 0.434], ["Ga", 0.6667, 0.6667, 0.434], ["Ga", 0.8333, 1.0, 0.434], ["Ga", 0.6667, 0.1667, 0.434], ["Ga", 0.8333, 0.5, 0.434], ["Ga", 0.0, 0.8333, 0.434], ["Ga", 1.0, 0.3333, 0.434], ["N", 0.0, 0.5, 0.4203], ["N", 0.1667, 0.8333, 0.4203], ["N", 0.0, 0.0, 0.4203], ["N", 0.1667, 0.3333, 0.4203], ["N", 0.3333, 0.6667, 0.4203], ["N", 0.3333, 0.1667, 0.4203], ["N", 0.5, 0.5, 0.4203], ["N", 0.6667, 0.8333, 0.4203], ["N", 0.5, 0.0, 0.4203], ["N", 0.6667, 0.3333, 0.4203], ["N", 0.8333, 0.6667, 0.4203], ["N", 0.8333, 0.1667, 0.4203], ["Ga", 0.0, 0.5, 0.3784], ["Ga", 0.1667, 0.8333, 0.3784], ["Ga", 0.0, 0.0, 0.3784], ["Ga", 0.1667, 0.3333, 0.3784], ["Ga", 0.3333, 0.6667, 0.3784], ["Ga", 0.3333, 0.1667, 0.3784], ["Ga", 0.5, 0.5, 0.3784], ["Ga", 0.6667, 0.8333, 0.3784], ["Ga", 0.5, 0.0, 0.3784], ["Ga", 0.6667, 0.3333, 0.3784], ["Ga", 0.8333, 0.6667, 0.3784], ["Ga", 0.8333, 0.1667, 0.3784], ["N", 0.1667, 0.6667, 0.3647], ["N", 0.3333, 1.0, 0.3647], ["N", 0.1667, 0.1667, 0.3647], ["N", 0.3333, 0.5, 0.3647], ["N", 0.5, 0.8333, 0.3647], ["N", 0.5, 0.3333, 0.3647], ["N", 0.6667, 0.6667, 0.3647], ["N", 0.8333, 1.0, 0.3647], ["N", 0.6667, 0.1667, 0.3647], ["N", 0.8333, 0.5, 0.3647], ["N", 0.0, 0.8333, 0.3647], ["N", 1.0, 0.3333, 0.3647], ["H", 0.3333, 1.0, 0.3428], ["H", 0.1667, 0.1667, 0.3428], ["H", 0.3333, 0.5, 0.3428], ["H", 0.5, 0.8333, 0.3428], ["H", 0.6667, 0.6667, 0.3428], ["H", 0.6667, 0.1667, 0.3428], ["H", 0.8333, 0.5, 0.3428], ["H", 0.0, 0.8333, 0.3428], ["H", 1.0, 0.3333, 0.3428], ["Ga", 0.0026, 0.4994, 0.9988], ["Ga", 0.167, 0.8356, 0.9987], ["Ga", 0.9967, 0.9963, 0.9979], ["Ga", 0.1677, 0.3336, 0.0013], ["Ga", 0.3292, 0.6633, 0.9996], ["Ga", 0.3339, 0.1634, 0.0021], ["Ga", 0.4937, 0.4973, 0.0033], ["Ga", 0.6598, 0.8285, 0.9997], ["Ga", 0.4993, 0.9979, 0.9952], ["Ga", 0.6677, 0.334, 0.0], ["Ga", 0.827, 0.6657, 0.0031], ["Ga", 0.8353, 0.1683, 0.9968], ["N", 0.1636, 0.6686, 0.0132], ["N", 0.3343, 0.9971, 0.0134], ["N", 0.1642, 0.1621, 0.013], ["N", 0.3298, 0.4993, 0.0155], ["N", 0.498, 0.8335, 0.0132], ["N", 0.5005, 0.3313, 0.0152], ["N", 0.6623, 0.6667, 0.0156], ["N", 0.83, 0.9984, 0.0112], ["N", 0.6674, 0.1658, 0.0113], ["N", 0.834, 0.5001, 0.0134], ["N", 0.9981, 0.8318, 0.0134], ["N", 0.9973, 0.3308, 0.0142], ["Ga", 0.1662, 0.6672, 0.055], ["Ga", 0.3343, 0.9988, 0.0551], ["Ga", 0.166, 0.1659, 0.0553], ["Ga", 0.3324, 0.5004, 0.0564], ["Ga", 0.4996, 0.8337, 0.0548], ["Ga", 0.5005, 0.3329, 0.0563], ["Ga", 0.666, 0.6672, 0.0566], ["Ga", 0.8328, 0.0002, 0.0543], ["Ga", 0.6666, 0.1655, 0.0541], ["Ga", 0.8338, 0.4994, 0.0555], ["Ga", 0.001, 0.834, 0.0553], ["Ga", 0.9988, 0.3328, 0.0553], ["N", 0.0, 0.5, 0.0693], ["N", 0.1667, 0.8333, 0.0693], ["N", 0.0, 0.0, 0.0693], ["N", 0.1667, 0.3333, 0.0693], ["N", 0.3333, 0.6667, 0.0693], ["N", 0.3333, 0.1667, 0.0693], ["N", 0.5, 0.5, 0.0693], ["N", 0.6667, 0.8333, 0.0693], ["N", 0.5, 0.0, 0.0693], ["N", 0.6667, 0.3333, 0.0693], ["N", 0.8333, 0.6667, 0.0693], ["N", 0.8333, 0.1667, 0.0693], ["Ga", 0.0, 0.5, 0.1112], ["Ga", 0.1667, 0.8333, 0.1112], ["Ga", 0.0, 0.0, 0.1112], ["Ga", 0.1667, 0.3333, 0.1112], ["Ga", 0.3333, 0.6667, 0.1112], ["Ga", 0.3333, 0.1667, 0.1112], ["Ga", 0.5, 0.5, 0.1112], ["Ga", 0.6667, 0.8333, 0.1112], ["Ga", 0.5, 0.0, 0.1112], ["Ga", 0.6667, 0.3333, 0.1112], ["Ga", 0.8333, 0.6667, 0.1112], ["Ga", 0.8333, 0.1667, 0.1112], ["N", 0.1667, 0.6667, 0.1249], ["N", 0.3333, 1.0, 0.1249], ["N", 0.1667, 0.1667, 0.1249], ["N", 0.3333, 0.5, 0.1249], ["N", 0.5, 0.8333, 0.1249], ["N", 0.5, 0.3333, 0.1249], ["N", 0.6667, 0.6667, 0.1249], ["N", 0.8333, 1.0, 0.1249], ["N", 0.6667, 0.1667, 0.1249], ["N", 0.8333, 0.5, 0.1249], ["N", 0.0, 0.8333, 0.1249], ["N", 1.0, 0.3333, 0.1249], ["Ga", 0.1667, 0.6667, 0.1669], ["Ga", 0.3333, 1.0, 0.1669], ["Ga", 0.1667, 0.1667, 0.1669], ["Ga", 0.3333, 0.5, 0.1669], ["Ga", 0.5, 0.8333, 0.1669], ["Ga", 0.5, 0.3333, 0.1669], ["Ga", 0.6667, 0.6667, 0.1669], ["Ga", 0.8333, 1.0, 0.1669], ["Ga", 0.6667, 0.1667, 0.1669], ["Ga", 0.8333, 0.5, 0.1669], ["Ga", 0.0, 0.8333, 0.1669], ["Ga", 1.0, 0.3333, 0.1669], ["N", 0.0, 0.5, 0.1806], ["N", 0.1667, 0.8333, 0.1806], ["N", 0.0, 0.0, 0.1806], ["N", 0.1667, 0.3333, 0.1806], ["N", 0.3333, 0.6667, 0.1806], ["N", 0.3333, 0.1667, 0.1806], ["N", 0.5, 0.5, 0.1806], ["N", 0.6667, 0.8333, 0.1806], ["N", 0.5, 0.0, 0.1806], ["N", 0.6667, 0.3333, 0.1806], ["N", 0.8333, 0.6667, 0.1806], ["N", 0.8333, 0.1667, 0.1806], ["Ga", 0.0, 0.5, 0.2225], ["Ga", 0.1667, 0.8333, 0.2225], ["Ga", 0.0, 0.0, 0.2225], ["Ga", 0.1667, 0.3333, 0.2225], ["Ga", 0.3333, 0.6667, 0.2225], ["Ga", 0.3333, 0.1667, 0.2225], ["Ga", 0.5, 0.5, 0.2225], ["Ga", 0.6667, 0.8333, 0.2225], ["Ga", 0.5, 0.0, 0.2225], ["Ga", 0.6667, 0.3333, 0.2225], ["Ga", 0.8333, 0.6667, 0.2225], ["Ga", 0.8333, 0.1667, 0.2225], ["N", 0.1667, 0.6667, 0.2362], ["N", 0.3333, 1.0, 0.2362], ["N", 0.1667, 0.1667, 0.2362], ["N", 0.3333, 0.5, 0.2362], ["N", 0.5, 0.8333, 0.2362], ["N", 0.5, 0.3333, 0.2362], ["N", 0.6667, 0.6667, 0.2362], ["N", 0.8333, 1.0, 0.2362], ["N", 0.6667, 0.1667, 0.2362], ["N", 0.8333, 0.5, 0.2362], ["N", 0.0, 0.8333, 0.2362], ["N", 1.0, 0.3333, 0.2362], ["H", 0.3333, 1.0, 0.258], ["H", 0.1667, 0.1667, 0.258], ["H", 0.3333, 0.5, 0.258], ["H", 0.5, 0.8333, 0.258], ["H", 0.6667, 0.6667, 0.258], ["H", 0.6667, 0.1667, 0.258], ["H", 0.8333, 0.5, 0.258], ["H", 0.0, 0.8333, 0.258], ["H", 1.0, 0.3333, 0.258], ["O", 0.8747, 0.6237, 0.8382], ["Si", 0.2783, 0.905, 0.7185], ["O", 0.5575, 0.3953, 0.7395], ["N", 0.5004, 0.4866, 0.963], ["O", 0.7341, 0.2579, 0.9041], ["Sc", 0.863, 0.5314, 0.9409], ["O", 0.199, 0.6363, 0.8731], ["Sc", 0.3725, 0.03, 0.9316], ["N", 0.7844, 0.4321, 0.7966], ["O", 0.3034, 0.8384, 0.912], ["Sc", 0.8364, 0.8536, 0.7238], ["O", 0.6401, 0.6075, 0.9155], ["O", 0.3172, 0.6561, 0.9614], ["N", 0.7853, 0.9755, 0.6893], ["Sc", 0.4717, 0.9133, 0.8108], ["Sc", 0.1922, 0.6754, 0.6615], ["Si", 0.522, 0.4592, 0.8968], ["N", 0.9913, 0.4772, 0.9583], ["O", 0.767, 0.3412, 0.8505], ["Sc", 0.8355, 0.6818, 0.8841], ["O", 0.672, 0.7599, 0.8645], ["N", 0.637, 0.4494, 0.8744], ["Si", 0.1594, 0.8307, 0.7768], ["Si", 0.0264, 0.3477, 0.9492], ["O", 0.5429, 0.1044, 0.8326], ["O", 0.2202, 0.3581, 0.6391], ["Sc", 0.3504, 0.6066, 0.8626], ["Si", 0.0863, 0.4009, 0.8176], ["Sc", 0.8293, 0.1486, 0.9105], ["O", 0.517, 0.9672, 0.6383], ["Si", 0.9979, 0.4048, 0.7174], ["O", 0.742, 0.9372, 0.9109], ["Si", 0.0505, 0.8941, 0.9404], ["O", 0.3788, 0.8787, 0.8551], ["Sc", 0.7796, 0.8064, 0.6639], ["O", 0.105, 0.3881, 0.7364], ["O", 0.1579, 0.1192, 0.8635], ["O", 0.7114, 0.3622, 0.6374], ["O", 0.2579, 0.1381, 0.6438], ["O", 0.5487, 0.4712, 0.6422], ["O", 0.429, 0.9249, 0.7247], ["O", 0.3269, 0.3147, 0.689], ["O", 0.8144, 0.6527, 0.7379], ["O", 0.8661, 0.1897, 0.6451], ["O", 0.9434, 0.8882, 0.8707], ["O", 0.1626, 0.9783, 0.7777], ["Si", 0.746, 0.3776, 0.883], ["Si", 0.0947, 0.0783, 0.7729], ["Sc", 0.9482, 0.0356, 0.8423], ["O", 0.3009, 0.8484, 0.7897], ["Si", 0.6315, 0.7376, 0.8297], ["O", 0.3441, 0.691, 0.6339], ["Si", 0.5096, 0.0354, 0.865], ["O", 0.0544, 0.5281, 0.6924], ["Sc", 0.3573, 0.2534, 0.7263], ["O", 0.9377, 0.2574, 0.8146], ["O", 0.9508, 0.7534, 0.9215], ["O", 0.2778, 0.0496, 0.7123], ["O", 0.8078, 0.6499, 0.6381], ["O", 0.4407, 0.7763, 0.6811], ["O", 0.9544, 0.9999, 0.7519], ["O", 0.4766, 0.7455, 0.895], ["Sc", 0.4466, 0.7984, 0.9385], ["Si", 0.2231, 0.388, 0.7587], ["O", 0.1568, 0.3424, 0.9628], ["O", 0.7861, 0.4988, 0.6812], ["Si", 0.5001, 0.3409, 0.9524], ["O", 0.8718, 0.5234, 0.8973], ["O", 0.6521, 0.6956, 0.6973], ["O", 0.7634, 0.8782, 0.8169], ["O", 0.8765, 0.1957, 0.9563], ["Sc", 0.7818, 0.9673, 0.7787], ["O", 0.6255, 0.7717, 0.9598], ["Si", 0.6341, 0.8595, 0.8861], ["O", 0.6595, 0.0463, 0.7898], ["Si", 0.4906, 0.8163, 0.6487], ["O", 0.9092, 0.2668, 0.6959], ["N", 0.4935, 0.9869, 0.9553], ["O", 0.786, 0.6489, 0.9632], ["Si", 0.1086, 0.9722, 0.8802], ["N", 0.2127, 0.2301, 0.7576], ["O", 0.0378, 0.3227, 0.9145], ["Sc", 0.578, 0.8772, 0.7133], ["O", 0.4686, 0.3261, 0.918], ["O", 0.6096, 0.5935, 0.8174], ["O", 0.027, 0.5174, 0.6375], ["O", 0.4836, 0.7379, 0.8271], ["O", 0.1583, 0.8169, 0.6384], ["O", 0.1678, 0.8802, 0.9592], ["Si", 0.7002, 0.4955, 0.652], ["O", 0.6349, 0.9927, 0.8686], ["Sc", 0.7463, 0.4603, 0.7549], ["Si", 0.251, 0.7968, 0.8797], ["O", 0.3769, 0.1876, 0.9627], ["O", 0.0144, 0.7022, 0.7888], ["O", 0.3866, 0.4601, 0.8831], ["O", 0.372, 0.4979, 0.7444], ["O", 0.1859, 0.8086, 0.6905], ["O", 0.6568, 0.3594, 0.959], ["O", 0.4612, 0.095, 0.8901], ["O", 0.151, 0.8584, 0.8697], ["Sc", 0.5742, 0.5987, 0.7347], ["O", 0.8929, 0.4447, 0.7332], ["O", 0.0632, 0.1565, 0.6751], ["O", 0.9625, 0.935, 0.6394], ["O", 0.1519, 0.7974, 0.7417], ["N", 0.6619, 0.82, 0.7475], ["O", 0.0548, 0.5303, 0.8188], ["Sc", 0.1394, 0.2875, 0.8816], ["O", 0.9401, 0.1572, 0.8719], ["O", 0.9467, 0.8158, 0.6908], ["O", 0.0168, 0.0771, 0.8022], ["O", 0.6217, 0.7975, 0.6371], ["O", 0.1864, 0.4288, 0.7896], ["O", 0.1791, 0.409, 0.8457], ["Sc", 0.7482, 0.2323, 0.815], ["Si", 0.6386, 0.6365, 0.9513], ["Sc", 0.9571, 0.6553, 0.71], ["O", 0.9801, 0.9643, 0.9589], ["Sc", 0.1188, 0.9372, 0.6652], ["O", 0.1488, 0.0066, 0.9142], ["Si", 0.9375, 0.5725, 0.8117], ["Sc", 0.676, 0.4676, 0.8311], ["Si", 0.903, 0.1314, 0.6763], ["Si", 0.2255, 0.2527, 0.6621], ["Sc", 0.8791, 0.3842, 0.6624]]}, "structure_after_r2scan": {"lattice_angstrom": [[9.567, 5.524, 0.0], [-9.567, 5.524, 0.0], [0.0, 0.0, 46.697]], "sites_fractional": [["Ga", 0.0044, 0.5046, 0.5986], ["Ga", 0.1672, 0.8329, 0.5997], ["Ga", 0.9977, 0.9945, 0.6022], ["Ga", 0.173, 0.3377, 0.6013], ["Ga", 0.3361, 0.6671, 0.5965], ["Ga", 0.3251, 0.1652, 0.6041], ["Ga", 0.5072, 0.4991, 0.6041], ["Ga", 0.6637, 0.8311, 0.598], ["Ga", 0.5026, 0.0001, 0.6008], ["Ga", 0.6693, 0.3336, 0.599], ["Ga", 0.8364, 0.6694, 0.5989], ["Ga", 0.8397, 0.1685, 0.604], ["N", 0.1698, 0.6689, 0.5852], ["N", 0.3359, 0.0049, 0.5887], ["N", 0.1627, 0.1647, 0.588], ["N", 0.3424, 0.5012, 0.5873], ["N", 0.5015, 0.8361, 0.5847], ["N", 0.4963, 0.3279, 0.5888], ["N", 0.6664, 0.6651, 0.5866], ["N", 0.8336, 0.0015, 0.5885], ["N", 0.6729, 0.1674, 0.5885], ["N", 0.8358, 0.5019, 0.5858], ["N", 0.0018, 0.8334, 0.586], ["N", 0.0031, 0.3338, 0.5881], ["Ga", 0.1667, 0.6673, 0.5441], ["Ga", 0.334, 0.0017, 0.546], ["Ga", 0.1662, 0.166, 0.546], ["Ga", 0.3352, 0.4995, 0.5453], ["Ga", 0.5004, 0.8342, 0.5439], ["Ga", 0.4982, 0.3323, 0.5461], ["Ga", 0.6657, 0.6654, 0.545], ["Ga", 0.8342, 0.0013, 0.5458], ["Ga", 0.6681, 0.1664, 0.5458], ["Ga", 0.8339, 0.5007, 0.5445], ["Ga", 0.0001, 0.8336, 0.5448], ["Ga", 0.0003, 0.3326, 0.5457], ["N", 0.0, 0.5, 0.5315], ["N", 0.1667, 0.8333, 0.5315], ["N", 0.0, 0.0, 0.5315], ["N", 0.1667, 0.3333, 0.5315], ["N", 0.3333, 0.6667, 0.5315], ["N", 0.3333, 0.1667, 0.5315], ["N", 0.5, 0.5, 0.5315], ["N", 0.6667, 0.8333, 0.5315], ["N", 0.5, 0.0, 0.5315], ["N", 0.6667, 0.3333, 0.5315], ["N", 0.8333, 0.6667, 0.5315], ["N", 0.8333, 0.1667, 0.5315], ["Ga", 0.0, 0.5, 0.4896], ["Ga", 0.1667, 0.8333, 0.4896], ["Ga", 0.0, 0.0, 0.4896], ["Ga", 0.1667, 0.3333, 0.4896], ["Ga", 0.3333, 0.6667, 0.4896], ["Ga", 0.3333, 0.1667, 0.4896], ["Ga", 0.5, 0.5, 0.4896], ["Ga", 0.6667, 0.8333, 0.4896], ["Ga", 0.5, 0.0, 0.4896], ["Ga", 0.6667, 0.3333, 0.4896], ["Ga", 0.8333, 0.6667, 0.4896], ["Ga", 0.8333, 0.1667, 0.4896], ["N", 0.1667, 0.6667, 0.4759], ["N", 0.3333, 1.0, 0.4759], ["N", 0.1667, 0.1667, 0.4759], ["N", 0.3333, 0.5, 0.4759], ["N", 0.5, 0.8333, 0.4759], ["N", 0.5, 0.3333, 0.4759], ["N", 0.6667, 0.6667, 0.4759], ["N", 0.8333, 1.0, 0.4759], ["N", 0.6667, 0.1667, 0.4759], ["N", 0.8333, 0.5, 0.4759], ["N", 0.0, 0.8333, 0.4759], ["N", 1.0, 0.3333, 0.4759], ["Ga", 0.1667, 0.6667, 0.434], ["Ga", 0.3333, 1.0, 0.434], ["Ga", 0.1667, 0.1667, 0.434], ["Ga", 0.3333, 0.5, 0.434], ["Ga", 0.5, 0.8333, 0.434], ["Ga", 0.5, 0.3333, 0.434], ["Ga", 0.6667, 0.6667, 0.434], ["Ga", 0.8333, 1.0, 0.434], ["Ga", 0.6667, 0.1667, 0.434], ["Ga", 0.8333, 0.5, 0.434], ["Ga", 0.0, 0.8333, 0.434], ["Ga", 1.0, 0.3333, 0.434], ["N", 0.0, 0.5, 0.4203], ["N", 0.1667, 0.8333, 0.4203], ["N", 0.0, 0.0, 0.4203], ["N", 0.1667, 0.3333, 0.4203], ["N", 0.3333, 0.6667, 0.4203], ["N", 0.3333, 0.1667, 0.4203], ["N", 0.5, 0.5, 0.4203], ["N", 0.6667, 0.8333, 0.4203], ["N", 0.5, 0.0, 0.4203], ["N", 0.6667, 0.3333, 0.4203], ["N", 0.8333, 0.6667, 0.4203], ["N", 0.8333, 0.1667, 0.4203], ["Ga", 0.0, 0.5, 0.3784], ["Ga", 0.1667, 0.8333, 0.3784], ["Ga", 0.0, 0.0, 0.3784], ["Ga", 0.1667, 0.3333, 0.3784], ["Ga", 0.3333, 0.6667, 0.3784], ["Ga", 0.3333, 0.1667, 0.3784], ["Ga", 0.5, 0.5, 0.3784], ["Ga", 0.6667, 0.8333, 0.3784], ["Ga", 0.5, 0.0, 0.3784], ["Ga", 0.6667, 0.3333, 0.3784], ["Ga", 0.8333, 0.6667, 0.3784], ["Ga", 0.8333, 0.1667, 0.3784], ["N", 0.1667, 0.6667, 0.3647], ["N", 0.3333, 1.0, 0.3647], ["N", 0.1667, 0.1667, 0.3647], ["N", 0.3333, 0.5, 0.3647], ["N", 0.5, 0.8333, 0.3647], ["N", 0.5, 0.3333, 0.3647], ["N", 0.6667, 0.6667, 0.3647], ["N", 0.8333, 1.0, 0.3647], ["N", 0.6667, 0.1667, 0.3647], ["N", 0.8333, 0.5, 0.3647], ["N", 0.0, 0.8333, 0.3647], ["N", 1.0, 0.3333, 0.3647], ["H", 0.3333, 1.0, 0.3428], ["H", 0.1667, 0.1667, 0.3428], ["H", 0.3333, 0.5, 0.3428], ["H", 0.5, 0.8333, 0.3428], ["H", 0.6667, 0.6667, 0.3428], ["H", 0.6667, 0.1667, 0.3428], ["H", 0.8333, 0.5, 0.3428], ["H", 0.0, 0.8333, 0.3428], ["H", 1.0, 0.3333, 0.3428], ["Ga", 0.0019, 0.5, 0.9989], ["Ga", 0.167, 0.837, 0.9992], ["Ga", 0.9966, 0.997, 0.9983], ["Ga", 0.1668, 0.3343, 0.0015], ["Ga", 0.329, 0.6641, 0.0], ["Ga", 0.3342, 0.1648, 0.0021], ["Ga", 0.4939, 0.4983, 0.0034], ["Ga", 0.6598, 0.8292, 0.9998], ["Ga", 0.4991, 0.9983, 0.996], ["Ga", 0.6671, 0.3348, 0.0], ["Ga", 0.8269, 0.6664, 0.0031], ["Ga", 0.8352, 0.1691, 0.9967], ["N", 0.1634, 0.6693, 0.0133], ["N", 0.3342, 0.9987, 0.0137], ["N", 0.1644, 0.1632, 0.013], ["N", 0.3296, 0.4995, 0.0156], ["N", 0.4982, 0.8337, 0.0135], ["N", 0.5007, 0.3323, 0.0153], ["N", 0.6626, 0.6676, 0.0157], ["N", 0.83, 0.9994, 0.0113], ["N", 0.668, 0.1673, 0.0114], ["N", 0.8335, 0.5007, 0.0134], ["N", 0.9977, 0.8324, 0.0136], ["N", 0.9967, 0.3314, 0.0142], ["Ga", 0.1661, 0.6672, 0.055], ["Ga", 0.3341, 0.9991, 0.0552], ["Ga", 0.1661, 0.166, 0.0552], ["Ga", 0.3324, 0.5004, 0.0564], ["Ga", 0.4997, 0.8338, 0.0549], ["Ga", 0.5006, 0.3331, 0.0563], ["Ga", 0.6661, 0.6675, 0.0566], ["Ga", 0.8328, 0.0005, 0.0543], ["Ga", 0.6668, 0.1659, 0.0541], ["Ga", 0.8338, 0.4995, 0.0554], ["Ga", 0.0007, 0.8339, 0.0554], ["Ga", 0.9988, 0.3328, 0.0553], ["N", 0.0, 0.5, 0.0693], ["N", 0.1667, 0.8333, 0.0693], ["N", 0.0, 0.0, 0.0693], ["N", 0.1667, 0.3333, 0.0693], ["N", 0.3333, 0.6667, 0.0693], ["N", 0.3333, 0.1667, 0.0693], ["N", 0.5, 0.5, 0.0693], ["N", 0.6667, 0.8333, 0.0693], ["N", 0.5, 0.0, 0.0693], ["N", 0.6667, 0.3333, 0.0693], ["N", 0.8333, 0.6667, 0.0693], ["N", 0.8333, 0.1667, 0.0693], ["Ga", 0.0, 0.5, 0.1112], ["Ga", 0.1667, 0.8333, 0.1112], ["Ga", 0.0, 0.0, 0.1112], ["Ga", 0.1667, 0.3333, 0.1112], ["Ga", 0.3333, 0.6667, 0.1112], ["Ga", 0.3333, 0.1667, 0.1112], ["Ga", 0.5, 0.5, 0.1112], ["Ga", 0.6667, 0.8333, 0.1112], ["Ga", 0.5, 0.0, 0.1112], ["Ga", 0.6667, 0.3333, 0.1112], ["Ga", 0.8333, 0.6667, 0.1112], ["Ga", 0.8333, 0.1667, 0.1112], ["N", 0.1667, 0.6667, 0.1249], ["N", 0.3333, 1.0, 0.1249], ["N", 0.1667, 0.1667, 0.1249], ["N", 0.3333, 0.5, 0.1249], ["N", 0.5, 0.8333, 0.1249], ["N", 0.5, 0.3333, 0.1249], ["N", 0.6667, 0.6667, 0.1249], ["N", 0.8333, 1.0, 0.1249], ["N", 0.6667, 0.1667, 0.1249], ["N", 0.8333, 0.5, 0.1249], ["N", 0.0, 0.8333, 0.1249], ["N", 1.0, 0.3333, 0.1249], ["Ga", 0.1667, 0.6667, 0.1669], ["Ga", 0.3333, 1.0, 0.1669], ["Ga", 0.1667, 0.1667, 0.1669], ["Ga", 0.3333, 0.5, 0.1669], ["Ga", 0.5, 0.8333, 0.1669], ["Ga", 0.5, 0.3333, 0.1669], ["Ga", 0.6667, 0.6667, 0.1669], ["Ga", 0.8333, 1.0, 0.1669], ["Ga", 0.6667, 0.1667, 0.1669], ["Ga", 0.8333, 0.5, 0.1669], ["Ga", 0.0, 0.8333, 0.1669], ["Ga", 1.0, 0.3333, 0.1669], ["N", 0.0, 0.5, 0.1806], ["N", 0.1667, 0.8333, 0.1806], ["N", 0.0, 0.0, 0.1806], ["N", 0.1667, 0.3333, 0.1806], ["N", 0.3333, 0.6667, 0.1806], ["N", 0.3333, 0.1667, 0.1806], ["N", 0.5, 0.5, 0.1806], ["N", 0.6667, 0.8333, 0.1806], ["N", 0.5, 0.0, 0.1806], ["N", 0.6667, 0.3333, 0.1806], ["N", 0.8333, 0.6667, 0.1806], ["N", 0.8333, 0.1667, 0.1806], ["Ga", 0.0, 0.5, 0.2225], ["Ga", 0.1667, 0.8333, 0.2225], ["Ga", 0.0, 0.0, 0.2225], ["Ga", 0.1667, 0.3333, 0.2225], ["Ga", 0.3333, 0.6667, 0.2225], ["Ga", 0.3333, 0.1667, 0.2225], ["Ga", 0.5, 0.5, 0.2225], ["Ga", 0.6667, 0.8333, 0.2225], ["Ga", 0.5, 0.0, 0.2225], ["Ga", 0.6667, 0.3333, 0.2225], ["Ga", 0.8333, 0.6667, 0.2225], ["Ga", 0.8333, 0.1667, 0.2225], ["N", 0.1667, 0.6667, 0.2362], ["N", 0.3333, 1.0, 0.2362], ["N", 0.1667, 0.1667, 0.2362], ["N", 0.3333, 0.5, 0.2362], ["N", 0.5, 0.8333, 0.2362], ["N", 0.5, 0.3333, 0.2362], ["N", 0.6667, 0.6667, 0.2362], ["N", 0.8333, 1.0, 0.2362], ["N", 0.6667, 0.1667, 0.2362], ["N", 0.8333, 0.5, 0.2362], ["N", 0.0, 0.8333, 0.2362], ["N", 1.0, 0.3333, 0.2362], ["H", 0.3333, 1.0, 0.258], ["H", 0.1667, 0.1667, 0.258], ["H", 0.3333, 0.5, 0.258], ["H", 0.5, 0.8333, 0.258], ["H", 0.6667, 0.6667, 0.258], ["H", 0.6667, 0.1667, 0.258], ["H", 0.8333, 0.5, 0.258], ["H", 0.0, 0.8333, 0.258], ["H", 1.0, 0.3333, 0.258], ["O", 0.8773, 0.6343, 0.8388], ["Si", 0.2827, 0.9202, 0.7185], ["O", 0.5605, 0.4079, 0.7397], ["N", 0.5021, 0.489, 0.9633], ["O", 0.7405, 0.2688, 0.9042], ["Sc", 0.8629, 0.5323, 0.9403], ["O", 0.2041, 0.6433, 0.8739], ["Sc", 0.376, 0.0335, 0.9323], ["N", 0.7919, 0.4481, 0.7965], ["O", 0.3059, 0.8424, 0.9128], ["Sc", 0.845, 0.868, 0.7238], ["O", 0.6403, 0.6108, 0.9154], ["O", 0.3184, 0.6559, 0.962], ["N", 0.7925, 0.9875, 0.6903], ["Sc", 0.4781, 0.9232, 0.8109], ["Sc", 0.1918, 0.6847, 0.6611], ["Si", 0.5233, 0.4641, 0.8964], ["N", 0.9892, 0.4774, 0.9584], ["O", 0.7722, 0.3508, 0.85], ["Sc", 0.8413, 0.6901, 0.8838], ["O", 0.6785, 0.7684, 0.8645], ["N", 0.6382, 0.4533, 0.8743], ["Si", 0.166, 0.8475, 0.7771], ["Si", 0.026, 0.3491, 0.9489], ["O", 0.5519, 0.1105, 0.8335], ["O", 0.2202, 0.3671, 0.6392], ["Sc", 0.3563, 0.6172, 0.8622], ["Si", 0.0942, 0.4204, 0.8165], ["Sc", 0.8305, 0.1523, 0.9095], ["O", 0.5172, 0.9738, 0.6392], ["Si", 0.0024, 0.4166, 0.7174], ["O", 0.7511, 0.941, 0.9114], ["Si", 0.0528, 0.8978, 0.9406], ["O", 0.3867, 0.8848, 0.8561], ["Sc", 0.7873, 0.8169, 0.6642], ["O", 0.1097, 0.4012, 0.7366], ["O", 0.164, 0.1295, 0.8645], ["O", 0.7123, 0.3692, 0.638], ["O", 0.2658, 0.1513, 0.6445], ["O", 0.551, 0.4795, 0.6425], ["O", 0.4362, 0.9486, 0.7256], ["O", 0.3315, 0.3312, 0.6891], ["O", 0.8217, 0.6655, 0.7384], ["O", 0.8695, 0.1981, 0.6455], ["O", 0.9511, 0.8976, 0.8716], ["O", 0.1746, 0.9979, 0.7777], ["Si", 0.7499, 0.3855, 0.8825], ["Si", 0.1027, 0.0945, 0.773], ["Sc", 0.9549, 0.0406, 0.8426], ["O", 0.3049, 0.8615, 0.7907], ["Si", 0.6377, 0.7475, 0.8297], ["O", 0.3489, 0.6979, 0.6357], ["Si", 0.5164, 0.0423, 0.8658], ["O", 0.0567, 0.5391, 0.6925], ["Sc", 0.3611, 0.2674, 0.7262], ["O", 0.9465, 0.2778, 0.8123], ["O", 0.9534, 0.7581, 0.9217], ["O", 0.2757, 0.0611, 0.7114], ["O", 0.812, 0.6575, 0.6384], ["O", 0.457, 0.7917, 0.6828], ["O", 0.9632, 0.0141, 0.7519], ["O", 0.4827, 0.7517, 0.8954], ["Sc", 0.4457, 0.7987, 0.9388], ["Si", 0.2314, 0.4064, 0.7585], ["O", 0.155, 0.3431, 0.9631], ["O", 0.7883, 0.507, 0.6817], ["Si", 0.5008, 0.3436, 0.9521], ["O", 0.8753, 0.5311, 0.8966], ["O", 0.667, 0.7015, 0.6962], ["O", 0.7707, 0.887, 0.817], ["O", 0.8762, 0.1973, 0.9561], ["Sc", 0.7923, 0.9807, 0.7791], ["O", 0.6259, 0.7729, 0.9601], ["Si", 0.6405, 0.865, 0.8868], ["O", 0.6672, 0.0548, 0.7903], ["Si", 0.4967, 0.8254, 0.6499], ["O", 0.9132, 0.277, 0.6963], ["N", 0.4933, 0.9864, 0.9563], ["O", 0.7859, 0.6489, 0.9633], ["Si", 0.1164, 0.9821, 0.8809], ["N", 0.2214, 0.2483, 0.7585], ["O", 0.0386, 0.3237, 0.9143], ["Sc", 0.5867, 0.9016, 0.7146], ["O", 0.4693, 0.3318, 0.9179], ["O", 0.6122, 0.6016, 0.8179], ["O", 0.0275, 0.5251, 0.6378], ["O", 0.4918, 0.7511, 0.8274], ["O", 0.1613, 0.8265, 0.6388], ["O", 0.1687, 0.8828, 0.9599], ["Si", 0.7023, 0.504, 0.6525], ["O", 0.6422, 0.0021, 0.8711], ["Sc", 0.7502, 0.4723, 0.7548], ["Si", 0.2568, 0.8042, 0.8803], ["O", 0.3784, 0.1902, 0.9627], ["O", 0.02, 0.724, 0.79], ["O", 0.3887, 0.4675, 0.8831], ["O", 0.3788, 0.5148, 0.7437], ["O", 0.1955, 0.8202, 0.6908], ["O", 0.6562, 0.3601, 0.9591], ["O", 0.4661, 0.1007, 0.8908], ["O", 0.16, 0.8694, 0.8703], ["Sc", 0.5803, 0.6111, 0.7333], ["O", 0.8967, 0.4543, 0.7335], ["O", 0.0693, 0.1685, 0.6759], ["O", 0.9715, 0.9476, 0.6401], ["O", 0.1585, 0.8134, 0.742], ["N", 0.6688, 0.833, 0.747], ["O", 0.062, 0.5493, 0.8191], ["Sc", 0.1415, 0.2979, 0.8805], ["O", 0.9428, 0.1649, 0.8706], ["O", 0.9567, 0.8298, 0.6912], ["O", 0.0224, 0.09, 0.8022], ["O", 0.6277, 0.8082, 0.6377], ["O", 0.1993, 0.4536, 0.7892], ["O", 0.183, 0.422, 0.8448], ["Sc", 0.7559, 0.2447, 0.8144], ["Si", 0.6395, 0.6385, 0.9511], ["Sc", 0.9602, 0.6663, 0.7101], ["O", 0.9809, 0.9652, 0.9594], ["Sc", 0.1288, 0.9516, 0.6662], ["O", 0.1528, 0.0128, 0.915], ["Si", 0.9429, 0.5892, 0.8117], ["Sc", 0.6775, 0.475, 0.831], ["Si", 0.9088, 0.1422, 0.6766], ["Si", 0.2304, 0.2649, 0.6623], ["Sc", 0.8799, 0.3919, 0.6627]]}, "definitions": "The barrier for holes is the channel's valence edge less the insulator's, and that for electrons is the insulator's conduction edge less the channel's. By our own rule, the glass's valence edge passes over one filled level for every 20 anions, which in oxides usually puts it 0.2 to 0.7 eV under the highest, and with nitrogen can put it further. Its conduction edge passes over up to as many empty levels that are spread over fewer than ten atoms.", "run_times": ["r²SCAN and HSE06 on the channel's crystal (4 atoms): 11 s on 16 vCPUs (Intel Xeon).", "melt, quench and vibrations of the glass with PET-MAD, 6 runs (112 atoms): 2,454 to 2,756 s each on 4 vCPUs (AMD EPYC).", "r²SCAN relaxation of the glass in the DFT code, 6 runs (112 atoms): 258 to 457 s each on 16 vCPUs (Intel Xeon).", "levels of the glass in the DFT code, once with HSE06 and twice with dielectric-dependent PBE0, 6 runs (112 atoms): 338 to 766 s each on 16 vCPUs (Intel Xeon).", "melt and quench of the insulator on the channel with PET-MAD, 10 runs (294 atoms): 1,019 to 3,264 s each on 16 vCPUs (AMD EPYC, Intel Xeon).", "r²SCAN relaxation of the stack in the DFT code, 10 runs (384 atoms): 346 to 936 s each on 16 vCPUs (Intel Xeon)."]}